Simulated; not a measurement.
{"material": "amorphous Ta₇₁Ti₂₃Ba₆ oxide", "nominal_atomic_percent": {"Ba": 1.82, "O": 69.65, "Ta": 21.55, "Ti": 6.98}, "how_its_cells_were_made": "The learned potential PET-MAD-S 1.6 cooled 6 melts of about 102 atoms (starting temperature 4300 to 4500 K) at 94 to 98 K/ps, with its pressure corrected to DFT's, to 45% of their starting temperature, and then to 300 K in a few ps. VASP, in r²SCAN+rVV10 without spin, then relaxed each glass's atoms and volume at 0 K. Springs kept the hot anions from pairing. So fast a quench leaves more disorder than a real glass has, and the composition may really crystallise or unmix.", "cell": "Number 3 of 6. One cell's values scatter about the glass's.", "atoms_in_the_cell": {"Ba": 2, "O": 71, "Ta": 22, "Ti": 7}, "structure": {"method": "A learned potential's quench, last relaxed in r²SCAN+rVV10 by our DFT code.", "cubic_cell_side_angstrom": 11.382, "positions_angstrom": {"Ba": [[9.25, 4.48, 4.2], [1.06, 7.4, 5.65]], "O": [[2.3, 0.93, 5.17], [4.06, 3.73, 0.66], [6.72, 8.68, 5.86], [5.32, 6.14, 5.65], [10.53, 0.72, 5.25], [9.66, 1.7, 10.03], [8.28, 10.94, 0.03], [8.46, 7.09, 3.22], [10.27, 9.45, 7.48], [6.35, 0.7, 2.11], [4.22, 9.04, 9.08], [3.63, 8.34, 6.55], [4.03, 11.15, 6.79], [10.48, 5.78, 6.38], [0.93, 0.16, 3.1], [5.06, 6.45, 10.79], [5.52, 1.48, 4.61], [8.01, 10.68, 3.89], [8.25, 1.71, 3.42], [1.46, 8.34, 8.18], [8.86, 4.04, 10.86], [11.11, 8.4, 9.9], [6.14, 1.4, 10.85], [6.13, 3.87, 10.62], [2.14, 2.65, 2.22], [10.81, 10.72, 10.34], [7.77, 4.92, 7.12], [1.39, 10.19, 6.54], [1.84, 5.59, 8.51], [10.59, 5.78, 9.36], [8.31, 8.08, 10.86], [11.12, 0.52, 8.08], [11.17, 4.27, 1.5], [3.99, 3.78, 3.92], [6.49, 3.57, 1.83], [0.35, 3.32, 10.04], [4.53, 5.72, 2.06], [1.66, 10.34, 1.06], [3.99, 8.37, 1.29], [5.97, 7.97, 3.55], [8.7, 1.66, 0.95], [3.41, 1.2, 0.13], [5.69, 3.24, 6.85], [11.12, 6.11, 3.62], [8.29, 2.28, 5.92], [5.73, 9.44, 11.1], [7.2, 6.22, 1.08], [0.47, 1.34, 0.66], [2.05, 5.56, 2.3], [8.21, 10.98, 6.48], [3.3, 4.34, 6.43], [0.79, 5.96, 11.29], [1.08, 2.86, 7.5], [9.12, 8.57, 5.25], [7.87, 9.24, 1.97], [10.52, 8.22, 1.74], [9.7, 3.49, 7.87], [3.39, 7.39, 4.14], [1.47, 7.93, 2.2], [8.62, 7.35, 7.85], [2.46, 7.68, 10.58], [3.69, 2.98, 9.13], [3.54, 0.39, 2.92], [9.85, 6.13, 0.83], [6.66, 3.92, 4.37], [4.56, 9.9, 4.56], [10.17, 10.83, 1.83], [7.5, 2.3, 8.89], [2.0, 10.69, 9.05], [7.47, 9.73, 8.6], [0.42, 9.47, 4.18]], "Ta": [[10.68, 4.54, 11.12], [0.23, 10.02, 8.75], [3.12, 9.8, 7.74], [0.95, 7.04, 9.64], [5.12, 4.3, 5.39], [5.81, 5.05, 0.76], [7.41, 9.63, 10.44], [4.62, 2.44, 10.72], [7.69, 8.7, 3.94], [9.41, 5.65, 7.8], [2.49, 3.94, 7.99], [0.36, 9.71, 2.26], [10.9, 2.29, 8.61], [8.62, 7.51, 1.32], [0.77, 11.22, 5.05], [0.21, 6.38, 1.92], [4.1, 0.28, 4.79], [2.22, 0.81, 1.61], [10.24, 0.61, 0.21], [4.96, 8.02, 5.21], [8.49, 9.11, 7.0], [4.29, 8.12, 10.81]], "Ti": [[6.56, 2.31, 3.2], [3.16, 4.09, 2.33], [7.48, 3.12, 7.3], [7.95, 0.05, 2.05], [3.26, 7.14, 2.39], [7.8, 2.49, 10.68], [8.68, 0.67, 5.17]]}}, "density": {"method": "The volume that VASP's r²SCAN+rVV10 gave after the learned potential's quench.", "known_error": "It was 4% from the measured density (root mean square) in 45 oxide glasses and dense films.", "g_per_cm3": 6.45}, "thermal_conductivity": {"method": "Calculated by the harmonic theory of Allen and Feldman, in r²SCAN+rVV10 without spin, by our plane-wave PAW DFT code. That relaxed the cell's atoms again at its volume, to 0.003 eV/Å, and found its force constants by perturbation theory, at 500 eV and Γ. They were interpolated to 4×4×4 wavevectors, with the long-ranged forces of the Born charges. A mode's diffusivity sums its couplings to the others by the heat flux, and we gave that sum's delta function a Gaussian's standard deviation of 1.1 meV, which is four spacings of the lower half of the modes. The modes have Bose–Einstein statistics, and the structure is frozen at every temperature. Anharmonicity, the long free paths of sound waves, any electrons' heat and a film's interfaces are left out.", "known_error": "It usually reads low, and it failed its check on films. For about 55 bulk oxide glasses at room temperature, it gave a median 0.8 of the measured value, and 0.65 to 1.1 for eight in ten. About a quarter of those were measured as diffusivities, which we multiplied by our own heat capacities. For 19 oxide and nitride films the median was 0.8 too, but that range was 0.5 to 1.6, and it predicted the changes between one laboratory's films no better than assuming none. In–Zn and In–Ga–Zn oxides read 0.45 to 0.75, and no oxide of Hf or Zr could be checked. Other temperatures are nearly unchecked, and the cold values can be much lower still, as Si₃N₄'s was at 100 K.", "at_300_k_w_per_m_k": 0.638, "along_x_y_and_z_at_300_k_w_per_m_k": [0.627, 0.656, 0.632], "by_temperature_w_per_m_k": {"100 K": 0.335, "150 K": 0.451, "200 K": 0.534, "250 K": 0.594, "300 K": 0.638, "400 K": 0.696, "500 K": 0.73, "600 K": 0.751}}, "dielectric_response": {"method": "Perturbation theory in r²SCAN+rVV10 by our DFT code, on a shifted 2×2×2 mesh, with the ions' part from the harmonic modes at Γ. One soft mode can dominate that part in a cell.", "known_error": "These weren't themselves checked against measurements. In 356 oxide cells both constants were a median 2% above those of a method in VASP, whose static constant erred by about 25% against measured oxides. That one was 1.6 to 1.8 times too high for five of nine films with much La or Zr, and only 0.4 to 0.6 of the four highest measured constants, those of Nb₂O₅, SrTa₂O₆, LaLuO₃ and a bismuth borate.", "electronic_dielectric_constant": 4.18, "static_dielectric_constant": 18.6, "mean_born_charges_e": {"Ba": 2.88, "O": -2.46, "Ta": 6.09, "Ti": 5.02}}, "run_times": ["r²SCAN+rVV10 relaxation, perturbation theory with a field and Allen–Feldman sums in our DFT code (102 atoms): 616 s on 16 vCPUs (AMD EPYC)."]}